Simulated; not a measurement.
{"formula": "CaS", "space_group": "Fm-3m", "property": "point defect", "of": {"defect": "interstitial S"}, "method": {"name": "DD-RSH-CAM supercell at one k-point, with the atoms held where r²SCAN left them after a search in PBEsol, and corrected for its size", "program": "VASP 6.6.1, with our DFT code for the band gap and the permittivities, and pydefect 0.10.1 for the correction", "known_error": "This sort of defect wasn't checked systematically, but donors' levels deeper than 0.1 eV were 0.4 eV from measured ones on average, and anion vacancies' 0.2 eV."}, "notes": ["Each charge's spin was chosen at a k-point that splits degenerate levels, and in PBEsol unless another came close there, so a higher one may be the true one. Only the nearest neighbours are listed, so longer bonds may be left out.", "The remaining notes are on the crystal's structure and ground state.", "The gap in r²SCAN is typically 20 to 30% too narrow, by our tests."], "caution": "Some of these results are doubtful; see the notes after them.", "values": {"host_band_gap_eV": 4.23, "stable_charges": [2, 1, 0, -2], "transition_levels": [{"charges": "+2/+1", "above_valence_band_eV": 0.22, "below_conduction_band_eV": 4.01}, {"charges": "+1/0", "above_valence_band_eV": 0.8, "below_conduction_band_eV": 3.43}, {"charges": "0/-2", "above_valence_band_eV": 4.11, "below_conduction_band_eV": 0.11}]}, "structure": {"cell": {"a": 5.696}, "sites": [["Ca", "4a", 0, 0, 0], ["S", "4b", 0.5, 0.5, 0.5]], "relaxed_in": "r²SCAN", "starting_structure": "a measured one from the Crystallography Open Database"}, "ground_state": {"method": "r²SCAN", "program": "our DFT code", "energy_above_hull_meV_per_atom": 0, "magnetic_order": "none"}, "notes_on_the_results": {"notes": ["Charges from +2 to −2 were calculated, in a supercell of 54 atoms whose images lie 12.1 Å apart. There, at one mean-value k-point, away from Γ, VASP relaxed 13 defect structures with PBEsol, and then, with r²SCAN, the best at each charge that the defect held. A relaxation stops, often at its first step in the second functional, once it is predicted to gain under 4 meV more in the first or 8 meV in the second, and that gain is counted. One that runs out of steps may have up to 50 meV left. The size correction (after Kumagai and Oba) uses a static permittivity of 10.8.", "VASP then ran DD-RSH-CAM on six of the defect's structures and on the perfect cell, with the atoms held. Those are the states that were stable in r²SCAN or might become so, and the hybrid hasn't tested any other charge. The valence-band top is the perfect cell's highest level, moved by r²SCAN's step from its k-point to the true top, and the gap of 4.2 eV is DD-RSH-CAM's by our DFT code. DD-RSH-CAM's share of exact exchange falls from 100% at short range to 22% at long range, which is the inverse of the crystal's electronic permittivity, and is half way between at 0.4 Å.", "As the Fermi level rises through the gap, the defect's charge goes from +2 to +1, then 0, then −2. (+2/+1) lies 0.22 eV above the valence-band top and 4.01 eV below the conduction-band bottom. (+1/0) lies 0.80 eV above the valence-band top and 3.43 eV below the conduction-band bottom. (0/−2) lies 4.11 eV above the valence-band top and 0.11 eV below the conduction-band bottom. It takes more than one electron at once (negative U), and there the charge −1 lies 0.45 eV higher.", "Counting from the valence-band top, the study from r²SCAN's energies, in HSE06's gap of 3.4 eV, has (+1/0) at 0.47 eV. That puts (+1/0) 2.95 eV below HSE06's conduction-band bottom.", "At a charge of −2, it has 4 Ca at 2.51 to 2.54 Å and 4 S at 2.87 to 2.94 Å. At a charge of 0, it has 1 S at 2.07 Å, and one S atom has moved 1.0 Å away from it. At a charge of +1, with one unpaired electron and 71% of the atoms' spin on two S, it has 1 S at 2.00 Å, and one S atom has moved 1.0 Å away from it. At a charge of +2, it has 3 S at 2.25 to 2.38 Å and 1 Ca at 2.53 Å, and one Ca atom has moved 0.8 Å away from it.", "At a charge of +1, DD-RSH-CAM leaves a force of 0.9 eV/Å, net of any in the perfect cell, on an atom, so that state might gain up to some tenths of an eV by relaxing.", "That near the valence-band top, and at so high a charge, (+2/+1) may not lie in the gap at all, given the error of the correction for the cell's size. That near the conduction-band bottom, and at so high a charge, (0/−2) may not lie in the gap at all, given the error of the correction for the cell's size."]}, "run_times": {"this_property": ["Our DFT code, r²SCAN DFPT permittivity and Born charges with their ground state (2 atoms, 6×6×6 k-mesh, further k-points of its own for the field's response): 7 s on 4 vCPUs (AMD EPYC).", "Our DFT code, RPA@r²SCAN dielectric matrix at one q-point with its ground state (2 atoms, 2×2×2 k-mesh, 415 empty bands, 150 eV screening cutoff): 2 s on 4 vCPUs (AMD EPYC).", "Our DFT code, DD-RSH-CAM single point (2 atoms, 6×6×6 k-mesh): 5 s on 16 vCPUs (AMD EPYC).", "Our DFT code, r²SCAN single point (2 atoms, 6×6×6 k-mesh): 4 s on 4 vCPUs (AMD EPYC).", "Our DFT code, HSE06 single point (2 atoms, 6×6×6 k-mesh): 4 s on 16 vCPUs (AMD EPYC).", "Our DFT code, r²SCAN single point with band energies (2 atoms, 7×7×7 k-mesh, bands at 4 k-points): 4 s on 4 vCPUs (AMD EPYC).", "Our DFT code, r²SCAN DFPT Γ-point phonons, permittivity and Born charges with their ground state (2 atoms, 6×6×6 k-mesh, further k-points of its own for the field's response): 8 s on 4 vCPUs (AMD EPYC).", "pydefect, finite-size charge corrections, 25 runs: 1 to 3 s each on 4 vCPUs (AMD EPYC), summing to 51 s.", "Its runs, timed or not, include those on the perfect crystal, and the semilocal search for the defect's structures."]}}